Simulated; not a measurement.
{"material": "amorphous GeO₂", "defect": "Gd in place of Ge", "method": "These results are calculated by density functional theory, in the hybrid HSE06 unless a key names another functional. The film is modelled by 6 periodic cells, with no surface, which were chosen from 11 for a low energy and a wide gap. First the learned potential PET-MAD-S 1.6 quenched them from the melt at about 60 K/ps, with springs to keep hot anions from pairing. r²SCAN then aged each by keeping whichever of over 100 local disturbances lowered it, and r²SCAN+rVV10 relaxed it to zero stress. Plain r²SCAN then relaxed its atoms once more. Each site is a random Ge atom of a cell. The film only relaxes about the defect, and isn't melted or annealed with it, so an impurity that was there during growth may be bonded otherwise. Our plane-wave PAW DFT code relaxed each charge at fixed volume and spin, first in r²SCAN (500 eV) from distorted starts and from the neighbouring charges' structures, and then in HSE06 (450 eV) from the best of those, at the k-point (¼, ¼, ¼), with Γ too for the band edges. Spin–orbit coupling and zero-point motion are left out. Charged cells have Kumagai and Oba's correction, and vertical levels that of Gake et al., both in our own code, with the film's dielectric constants from perturbation theory in r²SCAN, at Γ in one to three of its cells.", "known_error": "In our tests, mostly on vacancies, H and main-group guests in oxides and nitrides, a site's thermodynamic level in HSE06 moved by 0.05 eV in VASP at the same structures (root mean square), by 0.2 in a cell four times as large, and by 0.2 with 60% more starts, which moved a mean of six sites by 0.1. Most hardly moved, and a few by 1 eV or more. Those starts moved HSE06's vertical levels by 0.4 eV, and formation energies in both HSE06 and r²SCAN by 0.2, apart from two sites in Si₃N₄. Where we compared them, HSE06's gaps of such cells lay from about 1.5 eV under measured ones (SiO₂ and AlN) to about 1 over (Nb₂O₅), so whether a level near an edge is in a real film's gap isn't settled.", "check_against_measurements": "In HSE06, eleven vertical levels in amorphous oxides were 0.9 eV from measured absorption, photoemission and detrapping energies (root mean square), which misses our bar of 0.6, though an absorption also has the attraction that these leave out. The error in a change was 1.2 eV, against 2.1 for predicting none. HSE06's thermodynamic levels in two silicate glasses failed against redox potentials in melts: under 80% of pairs were in order, and changes were worse than predicting none. A melt compensates each charge and these cells don't, and the errors follow the defect's charge, by about 1 eV for each unit.", "warnings": ["Where a relaxed state has an unpaired hole on the film's anions, its spin was only tried parallel to the 4f shell's."], "definitions": "A level is the Fermi level at which two relaxed charges are equal in energy, whatever barrier lies between them. A vertical level keeps the atoms of its first charge, and has no attraction between electron and hole. Each method's edges are its own highest filled and lowest empty levels of the same cell with nothing added. They can be tail states, and they and the film's own traps can lie on the miscoordinated atoms that a fast quench leaves. U is the level at which a charge gains an electron less that at which it loses one. It is given only at sites where every carrier is on or beside the defect, and the spin on the Gd changes in both steps with no bond between anions made or broken, so its mean needn't be the difference of the mean levels. A carrier counts as spread if under about half of it lies in a sphere of 15 atoms' volume. So small a cell can't hold a shallow, hydrogen-like state. A state with no unpaired electron is spin-restricted. Each method has its own state of each charge, which is the lowest that it found, except that one with a spread carrier has to be 0.7 eV lower to count, and one with a carrier trapped elsewhere 0.5 eV. Charges that weren't tried can be lower, as the film itself can trap further carriers. A bond is any contact within 0.45 Å of the covalent radii's sum that no third atom bridges at over 80°. Formation energies have the Fermi level at the method's own valence edge, and exchange atoms with hcp Gd and Ge. They leave out what the glass itself gained, where undoing the defect shows a gain. If the Gd held all the change, its formal valence would be the charge plus 4. An atom's spin or share is that in its Voronoi cell.", "charges_tried": ["0", "−1"], "site": "1 of 6", "place_angstrom": [0.27, 11.69, 3.42], "bonds_of_the_Ge_that_was_there_in_r2scan": "O at 1.75, O at 1.76, O at 1.76, O at 1.76 Å", "the_host_cells_atoms_by_number_of_bonds_in_r2scan": {"Ge": {"4": 36}, "O": {"2": 72}}, "structure_before_relaxing_made_from_the_r2scan_host": {"lattice_angstrom": [[11.444, -0.068, -0.373], [-0.068, 12.42, 0.459], [-0.373, 0.459, 12.699]], "positions_angstrom": {"Ge1": [3.76, 1.46, 8.54], "Ge2": [0.64, 10.19, 10.14], "Ge3": [9.76, 11.11, 5.65], "Ge4": [7.08, 12.01, 9.67], "Ge5": [5.91, 4.74, 8.58], "Ge6": [6.96, 0.12, 1.42], "Ge7": [3.32, 8.8, 7.38], "Ge8": [0.88, 7.41, 3.14], "Ge9": [10.49, 8.45, 7.55], "Ge10": [5.76, 1.45, 11.22], "Ge11": [6.03, 5.96, 5.7], "Ge12": [4.54, 4.21, 11.34], "Ge13": [8.16, 3.76, 5.12], "Ge14": [1.44, 3.83, 12.11], "Ge15": [4.86, 7.42, 12.42], "Ge16": [2.68, 9.98, 2.54], "Ge17": [5.54, 9.24, 9.69], "Ge18": [11.09, 4.19, 6.23], "Ge19": [-0.17, 1.21, 6.78], "Ge20": [9.24, 10.26, 10.93], "Ge21": [9.39, 7.96, 2.38], "Ge22": [6.57, 2.08, 7.36], "Ge23": [7.41, 10.18, 3.67], "Ge24": [11.04, 1.77, 0.88], "Ge25": [1.26, 6.89, 6.11], "Ge26": [7.54, 7.35, 8.1], "Ge27": [8.21, 2.91, 2.11], "Ge28": [0.89, 6.27, 0.23], "Ge29": [9.81, 11.58, 0.73], "Ge30": [2.2, 9.34, 12.5], "Ge31": [4.9, 8.51, 4.62], "Ge32": [7.41, 5.89, 1.35], "Ge33": [0.74, 2.91, 9.08], "Ge34": [9.13, 7.42, 12.09], "Ge35": [1.94, 11.64, 7.79], "O36": [2.0, 11.35, 3.38], "O37": [0.73, 11.54, 9.04], "O38": [10.75, 7.72, 3.42], "O39": [8.85, 8.56, 10.79], "O40": [8.56, 11.0, 12.35], "O41": [9.99, 7.98, 0.74], "O42": [-0.13, 2.69, 5.87], "O43": [2.2, 10.05, 10.9], "O44": [10.34, 1.03, 12.32], "O45": [4.0, 8.82, 8.98], "O46": [7.2, 0.84, 10.44], "O47": [-0.19, 7.68, 6.62], "O48": [9.27, 7.39, 8.2], "O49": [3.12, 3.36, 11.92], "O50": [4.82, 2.18, 7.36], "O51": [8.93, 3.19, 3.67], "O52": [0.53, 3.16, 10.78], "O53": [8.59, 9.48, 2.59], "O54": [8.43, 6.52, 2.62], "O55": [9.79, 12.65, 6.44], "O56": [5.65, 8.4, 11.22], "O57": [6.99, 0.42, 7.7], "O58": [0.75, 5.27, 5.72], "O59": [0.22, 4.37, 8.26], "O60": [11.0, 10.74, 1.7], "O61": [6.97, 1.68, 2.2], "O62": [11.59, 8.7, 8.89], "O63": [5.23, 5.09, 7.0], "O64": [6.9, 4.88, 4.66], "O65": [10.4, 6.26, 11.86], "O66": [4.81, 5.71, 12.12], "O67": [1.22, 12.79, 6.71], "O68": [9.61, 2.77, 1.06], "O69": [6.83, 8.86, 8.59], "O70": [6.88, 6.09, 9.13], "O71": [2.57, 7.23, 7.22], "O72": [4.83, 6.77, 4.71], "O73": [4.55, 9.16, 6.2], "O74": [8.69, -0.15, 1.33], "O75": [0.0, 0.98, 2.76], "O76": [1.9, 7.39, 4.55], "O77": [6.58, 8.83, 4.34], "O78": [4.05, 9.3, 3.34], "O79": [2.1, 10.03, 7.13], "O80": [0.99, 2.8, 0.84], "O81": [7.37, 2.39, 5.86], "O82": [7.71, 6.5, 12.42], "O83": [2.35, 2.47, 8.58], "O84": [0.73, 8.37, 12.38], "O85": [6.99, 3.35, 8.51], "O86": [9.37, 4.56, 6.12], "O87": [4.39, 1.25, 10.16], "O88": [9.79, 9.9, 6.9], "O89": [6.29, 11.24, 2.87], "O90": [8.56, 11.1, 9.56], "O91": [7.15, 7.08, 6.42], "O92": [11.1, 10.93, 4.53], "O93": [5.89, 3.14, 11.66], "O94": [1.48, 8.75, 2.23], "O95": [4.52, 4.48, 9.6], "O96": [3.01, 10.24, 0.84], "O97": [10.94, 10.61, 10.99], "O98": [3.29, 8.02, 12.79], "O99": [8.21, 11.12, 4.89], "O100": [0.92, 6.08, 1.99], "O101": [5.96, 0.07, 0.0], "O102": [3.44, 12.25, 8.41], "O103": [5.73, 10.94, 10.03], "O104": [7.15, 4.21, 1.62], "O105": [1.58, 5.57, 12.19], "O106": [-0.32, 1.65, 8.48], "O107": [6.05, 6.98, 1.27], "Gd108": [0.27, 11.69, 3.42]}}, "gap_in_hse06_ev": 5.41, "gap_in_r2scan_ev": 4.13, "levels": [{"charges": "0/−1", "above_valence_edge_in_hse06_ev": 2.37, "below_conduction_edge_in_hse06_ev": 3.03, "above_valence_edge_in_r2scan_ev": 1.57, "notes_on_hse06": ["Here the spin changes on the atoms beside the Gd, and hardly on the Gd itself."]}], "vertical_levels": [{"from_charge": "0", "to_charge": "−1", "above_valence_edge_in_hse06_ev": 4.45, "below_conduction_edge_in_hse06_ev": 0.95}, {"from_charge": "−1", "to_charge": "0", "above_valence_edge_in_hse06_ev": 0.97, "below_conduction_edge_in_hse06_ev": 4.44}], "states_in_hse06": [{"charge": "0", "unpaired_electrons": 8, "carriers": "on or beside the defect", "lowest_of_the_charges_tried_at_fermi_levels": "below 2.37 eV", "formation_energy_in_r2scan_ev": -2.74, "bonds_of_the_added_Gd": "O at 2.13, O at 2.16, O at 2.22, O at 2.28, O at 2.59 Å", "atoms_with_most_spin": [{"atom": "Gd108", "spin": 6.97}, {"atom": "O60", "spin": 0.62, "from_the_added_atom_angstrom": 2.3, "bonds": "Ge at 1.75, Gd at 2.28 Å"}, {"atom": "O75", "spin": 0.4, "from_the_added_atom_angstrom": 2.2, "bonds": "Ge at 1.75, Gd at 2.22 Å"}], "unpaired_electrons_tried_in_either_method": [8], "starts": {"HSE06": 3, "r²SCAN": 9}, "largest_force_ev_per_angstrom": 0.037, "relaxed_positions_of_atoms_that_moved_over_0.15_angstrom": {"Ge3": [9.65, 10.92, 5.91], "Ge7": [3.36, 8.75, 7.23], "Ge8": [0.92, 7.66, 3.16], "Ge9": [10.46, 8.29, 7.67], "Ge14": [1.41, 4.05, 12.03], "Ge15": [4.9, 7.45, 12.27], "Ge16": [2.86, 10.02, 2.52], "Ge20": [9.32, 10.39, 11.04], "Ge24": [10.86, 2.13, 0.69], "Ge27": [8.05, 3.02, 2.03], "Ge28": [1.0, 6.46, 0.23], "Ge29": [9.85, 11.92, 0.76], "Ge30": [2.31, 9.44, 12.35], "Ge31": [4.91, 8.36, 4.45], "Ge32": [7.35, 6.03, 1.38], "Ge34": [9.18, 7.54, 12.21], "O36": [2.72, 11.44, 3.43], "O37": [0.66, 11.43, 8.83], "O39": [8.93, 8.69, 10.92], "O40": [8.77, 11.12, 12.51], "O41": [9.99, 8.09, 0.87], "O43": [2.22, 10.16, 10.76], "O44": [10.1, 1.39, 12.15], "O45": [4.06, 8.82, 8.82], "O47": [-0.24, 7.57, 6.7], "O48": [9.28, 7.19, 8.33], "O49": [3.07, 3.49, 11.97], "O52": [0.57, 3.31, 10.71], "O53": [8.74, 9.62, 2.8], "O54": [8.29, 6.69, 2.69], "O55": [9.76, 12.52, 6.65], "O56": [5.73, 8.39, 11.08], "O60": [11.23, 11.5, 1.76], "O61": [6.81, 1.79, 2.08], "O65": [10.48, 6.42, 11.98], "O66": [4.93, 5.74, 12.02], "O68": [9.39, 3.07, 0.91], "O72": [4.89, 6.63, 4.67], "O73": [4.53, 9.07, 5.99], "O74": [8.63, 0.01, 1.34], "O75": [-0.16, 1.28, 2.49], "O77": [6.57, 8.77, 4.18], "O78": [3.99, 8.81, 3.06], "O79": [2.21, 10.05, 6.96], "O80": [0.81, 3.18, 0.72], "O84": [0.77, 8.6, 12.47], "O88": [9.61, 9.72, 7.18], "O92": [10.94, 10.71, 4.81], "O94": [1.28, 9.24, 2.55], "O96": [3.15, 10.19, 0.79], "O97": [11.0, 10.74, 10.91], "O98": [3.29, 8.02, 12.43], "O99": [8.05, 10.98, 5.21], "O100": [1.19, 6.39, 1.98], "O104": [7.0, 4.38, 1.71], "O105": [1.62, 5.78, 12.08], "O107": [6.0, 7.1, 1.15], "Gd108": [0.78, 12.1, 4.11]}}, {"charge": "−1", "unpaired_electrons": 7, "carriers": "on or beside the defect", "lowest_of_the_charges_tried_at_fermi_levels": "above 2.37 eV", "formation_energy_in_r2scan_ev": -1.17, "correction_included_in_hse06_ev": 0.16, "bonds_of_the_added_Gd": "O at 2.14, O at 2.16, O at 2.18, O at 2.21, O at 2.95 Å", "atoms_with_most_spin": [{"atom": "Gd108", "spin": 6.99}], "unpaired_electrons_tried_in_either_method": [7], "starts": {"HSE06": 1, "r²SCAN": 10}, "largest_force_ev_per_angstrom": 0.013, "relaxed_positions_of_atoms_that_moved_over_0.15_angstrom": {"Ge3": [9.66, 10.95, 5.95], "Ge8": [0.98, 7.6, 3.13], "Ge9": [10.45, 8.31, 7.68], "Ge14": [1.4, 4.04, 12.06], "Ge16": [2.94, 10.02, 2.5], "Ge20": [9.29, 10.44, 11.04], "Ge21": [9.42, 8.07, 2.49], "Ge23": [7.46, 10.23, 3.82], "Ge24": [10.93, 2.13, 0.88], "Ge27": [8.09, 3.03, 2.03], "Ge28": [0.98, 6.44, 0.21], "Ge29": [9.95, 11.84, 0.83], "Ge30": [2.31, 9.42, 12.36], "Ge31": [4.96, 8.4, 4.5], "Ge32": [7.39, 6.04, 1.4], "Ge34": [9.17, 7.58, 12.19], "O36": [2.72, 11.45, 3.37], "O37": [0.64, 11.41, 8.85], "O39": [8.9, 8.74, 10.92], "O40": [8.68, 11.26, 12.43], "O41": [9.98, 8.14, 0.84], "O42": [-0.22, 2.6, 5.94], "O43": [2.21, 10.14, 10.78], "O44": [10.26, 1.37, 12.34], "O48": [9.29, 7.19, 8.34], "O49": [3.07, 3.5, 12.0], "O53": [8.74, 9.63, 2.82], "O54": [8.34, 6.72, 2.68], "O55": [9.74, 12.53, 6.74], "O60": [11.17, 11.1, 1.73], "O61": [6.85, 1.79, 2.07], "O65": [10.45, 6.45, 11.94], "O66": [4.95, 5.74, 12.03], "O68": [9.42, 3.06, 0.92], "O73": [4.53, 9.09, 6.05], "O74": [8.71, 0.0, 1.39], "O75": [-0.05, 1.52, 2.75], "O78": [4.12, 8.87, 3.08], "O79": [2.2, 10.06, 7.0], "O80": [0.83, 3.24, 0.76], "O82": [7.77, 6.61, 12.51], "O84": [0.77, 8.58, 12.45], "O88": [9.56, 9.71, 7.19], "O89": [6.37, 11.31, 2.98], "O92": [10.97, 10.75, 4.9], "O94": [1.44, 9.1, 2.46], "O96": [3.24, 10.17, 0.77], "O97": [10.99, 10.74, 10.93], "O98": [3.29, 7.99, 12.45], "O99": [8.07, 11.05, 5.21], "O100": [1.16, 6.31, 1.95], "O104": [7.04, 4.39, 1.73], "O105": [1.6, 5.78, 12.02], "O106": [-0.21, 1.59, 8.57], "Gd108": [0.64, 12.03, 3.84]}}]}